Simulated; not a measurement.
{"formula": "Sb4S5Cl2", "space_group": "Pnma", "property": "spin–orbit splittings at the band edges", "method": {"name": "r²SCAN with spin–orbit coupling", "program": "dft", "known_error": "In our tests on 11 semiconductors with no atom heavier than tellurium, r²SCAN's split-off energies were typically 5% under the measured ones (in Carrier and Wei, arXiv:cond-mat/0403409), while its gaps are usually too narrow, and its spin splittings have had only one test against measurement (Sakano et al., arXiv:1205.3005)."}, "notes": ["The bands, and so the gap, were made self-consistent with spin–orbit coupling, with no atom moved.", "The crystal has an inversion, which with time reversal keeps every level twofold, so no band's spins are split.", "Coordinates of k are in the reciprocal axes of the conventional cell.", "The remaining notes are on the crystal's structure and ground state.", "The gap in r²SCAN+rVV10 is typically 20 to 30% too narrow, by our tests."], "values": {"r²SCAN_gap_without_the_coupling_eV": 1.92, "r²SCAN_gap_with_the_coupling_eV": 1.88, "valence_top_at": "near k = (0.02, 0.27, 0)", "conduction_bottom_at": "Γ", "valence_spin_splitting_meV": 0, "valence_spin_splitting_coefficient_α_eV_Å": 0, "conduction_spin_splitting_meV": 0, "conduction_spin_splitting_coefficient_α_eV_Å": 0}, "structure": {"cell": {"a": 10.712, "b": 9.508, "c": 11.179}, "sites": [["Sb", "4c", 0.0479, 0.25, 0.0559], ["Sb", "4c", 0.4513, 0.25, 0.0081], ["Sb", "8d", 0.2244, 0.0367, 0.6744], ["S", "4c", 0.1809, 0.25, 0.5365], ["S", "8d", 0.0111, 0.5559, 0.6537], ["S", "8d", 0.1788, 0.0504, 0.9889], ["Cl", "4c", 0.222, 0.25, 0.24], ["Cl", "4c", 0.4831, 0.25, 0.6652]], "relaxed_in": "r²SCAN+rVV10", "starting_structure": "a measured one from the Crystallography Open Database"}, "ground_state": {"method": "r²SCAN+rVV10", "program": "dft", "energy_above_hull_meV_per_atom": 0, "magnetic_order": "none"}, "notes_on_the_results": {"notes": ["Without the coupling, neither edge is a threefold level that lies clear of the other bands, so no split-off energy is given."]}, "run_times": {"this_property": ["r²SCAN single point (44 atoms, 8 k-points): 22 s on 4 vCPUs (AMD EPYC).", "r²SCAN single point (44 atoms, 36 k-points): 16 s on 16 vCPUs (AMD EPYC).", "r²SCAN single point with band energies, 2 runs (44 atoms, 8 k-points): 17 s (bands at 11 k-points) and 42 s (bands at 47 k-points) on 16 vCPUs (AMD EPYC).", "r²SCAN+SOC single point with band energies (44 atoms, 8 k-points, with a search for the band edges over many further k-points): 67 s on 16 vCPUs (AMD EPYC).", "Together these used 39 vCPU-minutes."]}}